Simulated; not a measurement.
{"formula": "Cs2MnI4", "space_group": "P2_1/m", "property": "orbital make-up of the electronic states", "method": {"name": "r²SCAN+U+rVV10 (U = 1.7 eV on Mn), with Löwdin's projections of the states", "program": "our DFT code", "known_error": "In our tests on eleven compounds of Cr to Ni, VASP's U, which acts on other orbitals than our DFT code's, gave the d states 1 to 9 points more of the valence edge, in one made the lowest empty state another band's, and moved the d states' centre up by up to 0.4 eV and the anion's p down by up to 0.6 in the five where those were compared, while another choice of orbitals often changes a share by 10 to 60% of itself."}, "notes": ["Our DFT code projects the states on free atoms' orbitals, made orthogonal by Löwdin's method, and our own script averages over energy, so counts and shares are approximate.", "A shell's centre is the mean energy of the middle 80% of its filled states, over all its element's atoms, and its marks are the means around their 10% and 90% points. Its count includes its share of the bonds, so a formally empty shell has one too.", "Energies are from the valence-band top, and states are counted down to −12 eV, or −17 for Cs 5p and I 5p. A shell may have gaps between its marks, so its centre is a mean and needn't be a level. Weight in a distant band can pull a mark far out, and the centre too.", "The U lowers the filled states of the shell that it acts on and raises the empty ones, so these figures depend on its size.", "The shares of the highest filled and the lowest empty state are means over any states that are degenerate with them. Those within 0.3 eV can differ, since a flatter band nearby can outweigh that state.", "The rest of the states lies in shells that aren't named, such as most elements' outer s, or in no orbital, as between the atoms. Most metals' empty p shells aren't projected on, so their neighbours' counts and shares take in part of that weight.", "The empty d shell of Cs isn't projected on, so the other atoms' shares take in part of that weight.", "These states are calculated without spin–orbit coupling, which would split Cs 5p and I 5p.", "The remaining notes are on the crystal's structure and ground state.", "In our tests on five chlorides and bromides, the gap in r²SCAN with a U was up to 1.5 eV too narrow.", "With spin–orbit coupling a gap in r²SCAN+U+rVV10 is usually too narrow, so it needn't be nearer the real one than the gap without.", "r²SCAN+U+rVV10 can choose the wrong magnetic order, or give one to a crystal that really has none."], "caution": "The crystal's structure or ground state is in some doubt; see the notes after the results.", "structure": {"cell": {"a": 7.73, "b": 8.198, "c": 10.942, "beta": 110.39}, "sites": [["Cs", "2e", 0.1847, 0.25, 0.4049], ["Cs", "2e", 0.3069, 0.25, 0.9675], ["Mn", "2e", 0.6853, 0.25, 0.778], ["I", "2e", 0.854, 0.25, 0.0436], ["I", "2e", 0.9167, 0.25, 0.6425], ["I", "4f", 0.4568, 0.5096, 0.7128]], "relaxed_in": "r²SCAN+U+rVV10 (U = 1.7 eV on Mn)", "starting_structure": "a calculated one, made by putting other elements into a structure from the Materials Project or the Crystallography Open Database and relaxing it with the learned potential PET-OMat"}, "values": {"filled_shells": {"Cs 5p": {"electrons_per_atom": 6.0, "centre_eV": -7.47, "lower_mark_eV": -7.6, "upper_mark_eV": -7.4}, "Mn 3d": {"electrons_per_atom": 5.3, "centre_eV": -3.48, "lower_mark_eV": -3.8, "upper_mark_eV": -1.1}, "I 5p": {"electrons_per_atom": 5.6, "centre_eV": -1.25, "lower_mark_eV": -2.6, "upper_mark_eV": -0.5}}, "shares_within_0.3_eV_of_the_valence_band_top_percent": {"I 5p": 89, "Mn 3d": 9, "the rest": 2}, "shares_within_0.3_eV_of_the_conduction_band_bottom_percent": {"Mn 3d": 81, "I 5p": 5, "the rest": 14}, "shares_of_the_highest_filled_state_percent": {"I 5p": 89, "Mn 3d": 9, "the rest": 2}, "shares_of_the_lowest_empty_state_percent": {"Mn 3d": 75, "I 5p": 5, "the rest": 20}}, "ground_state": {"method": "r²SCAN+U+rVV10", "program": "our DFT code", "energy_above_hull_meV_per_atom": 5, "magnetic_order": "antiferromagnetic"}, "notes_on_the_results": {"notes": ["The highest energy at which Cs 5p holds most of the states is −7.35 eV, and the next band begins 3.55 eV above that.", "The remaining notes are on the crystal's structure and ground state.", "The ground state's band edges weren't searched for again with spin–orbit coupling, so its gap with that may be too wide."]}, "run_times": {"this_property": ["Our DFT code, r²SCAN+U+rVV10 single point with density of states (28 atoms, 3×3×3 k-mesh, 150-point k-mesh for the density of states, spin-polarised): 8.2 min on 16 vCPUs (Intel Xeon)."]}}